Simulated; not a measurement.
{"material": "amorphous Al₇₈B₂₂ oxide", "family": "silicate glasses and oxynitrides", "design": {"base": "Al", "second": "B", "second_percent": 22, "third": null, "third_percent": 0, "fourth": null, "fourth_percent": 0, "nitrogen": 0}, "nominal_atomic_percent": {"Al": 31.2, "B": 8.8, "O": 60.0}, "method": "The learned potential PET-MAD-S 1.6 cooled 6 melts of about 100 atoms (starting temperature 3300 to 3800 K) at 91 to 100 K/ps, with its pressure corrected to DFT's, to 45% of their starting temperature, and then to 300 K in a few ps. r²SCAN+rVV10 then relaxed each glass's atoms and volume at 0 K. Springs kept the hot anions from pairing. So fast a quench leaves more disorder than a real glass has, and the composition may really crystallise or unmix. VASP then calculated the cells in r²SCAN+rVV10 at one k-point, without spin. A cell counts as relaxed if no force is over 0.15 eV/Å. A learned potential proposes how the ions follow a strain or a field, and directions in which it slides are pinned. That can leave one cell's modulus a fifth too high. The moduli are Voigt's averages, an upper bound. Neighbours are counted within 1.32 times the cation's usual distance to its three nearest anions, and their means are over the cations. The mean bond length averages each kind of bond's median. The formation energy is from the elements' crystals and molecules, whose runs had their own cutoff and k-meshes, with no correction. The electrons' responses are plain r²SCAN's. The spectrum is of independent electrons on a finer mesh, with the empty bands raised by HSE06's shift. Tauc's line is fitted where α is 30,000 to 200,000 per cm, and no gap is given where it ends well below the cells' lowest transitions. The index is at 633 nm, from ε∞ in a finite field, with that spectrum's dispersion.", "check_against_measurements": {"summary": "Against measurements on dense films and bulk glasses of oxides and oxynitrides, this method's mean error, and its root-mean-square error in a change, were: density 1% low and 5% (45 cases); Young's modulus 18% low and 21% (29 cases); index 1% high and 3% (34 cases); dielectric constant κ 3% low and 37% (76 cases); Tauc gap 13% low and 23% (31 cases, and 1 with no value). Over amorphous materials of all sorts, they were 1% high and 2% for 50 bond lengths, and 1% high and 13% for 53 coordination numbers. No formation energy or thermal conductivity was compared.", "properties": {"density": {"bar": "met", "least_change_taken_as_resolved": "12%"}, "Young's modulus": {"bar": "missed, with an error in a change of 21% (23% among films), against a bar of 11% and 64% for predicting no change", "least_change_taken_as_resolved": "26%"}, "refractive index": {"bar": "missed, with an error in a change of 4.1% among films, against a bar of 3.5% and 19% for predicting no change", "least_change_taken_as_resolved": "7%"}, "dielectric constant κ": {"bar": "missed, with an error in a change of 37% (45% among films), against a bar of 15% and 90% for predicting no change", "least_change_taken_as_resolved": "45%"}, "Tauc gap": {"bar": "missed, with an error in a change of 23%, against a bar of 9% and 39% for predicting no change", "least_change_taken_as_resolved": "26%"}, "mean bond length": {"bar": "missed, with an error in a change of 2.7% among films, against a bar of 2% and 22% for predicting no change", "least_change_taken_as_resolved": "4%"}, "mean coordination number": {"bar": "missed, with an error in a change of 13% (15% among films), against a bar of 10% and 69% for predicting no change", "least_change_taken_as_resolved": "17%"}}}, "density_g_per_cm3": {"mean": 2.982, "standard_error": 0.041, "cells": 6}, "youngs_modulus_gpa": {"mean": 147.39, "standard_error": 6.675, "cells": 6}, "refractive_index": {"mean": 1.642, "standard_error": 0.012, "cells": 4}, "static_dielectric_constant": {"mean": 7.178, "standard_error": 0.292, "cells": 4}, "tauc_gap_ev": {"mean": 6.01, "standard_error": 0.082, "cells": 4}, "mean_coordination": {"mean": 4.396, "standard_error": 0.033, "cells": 6}, "mean_bond_length_angstrom": {"mean": 1.754, "standard_error": 0.003, "cells": 6}, "formation_energy_ev_per_atom": {"mean": -3.054, "standard_error": 0.004, "cells": 6}, "reuss_lower_bound_on_youngs_modulus_gpa": 140.043, "neighbours": {"Al": {"O": {"number": 4.738, "median_distance_angstrom": 1.823}}, "B": {"O": {"number": 3.189, "median_distance_angstrom": 1.39}}, "O": {"Al": {"number": 2.461, "median_distance_angstrom": 1.823}, "B": {"number": 0.469, "median_distance_angstrom": 1.39}}}, "spectrum": {"note": "Near and below the gap it includes the defect states that so fast a quench leaves.", "photon_energy_ev": [5.0, 5.5, 6.0, 6.5, 7.0, 7.5, 8.0, 8.5, 9.0], "epsilon_2": [0.0, 0.002, 0.022, 0.069, 0.18, 0.344, 0.533, 0.762, 0.999]}, "notes_on_the_results": {"remarks": ["HSE06's highest filled and lowest empty levels at Γ, which may be a defect's, lie 5.71, 5.88, 5.43, 5.74 eV apart in the cells. It puts the six levels on each side of the gap 1.16 eV further apart, on average, than r²SCAN does.", "Tauc's line is fitted to the cells' mean r²SCAN spectrum of independent electrons, raised by that much, where α is 30,000 to 200,000 cm⁻¹. α first reaches 10,000 cm⁻¹ at 6.50 eV and 100,000 cm⁻¹ at 7.90 eV.", "The cells' own indices are 1.630, 1.646, 1.618, 1.674, and those cells' mean density is 2.966 g/cm³."]}, "run_times": ["melt and quench on the learned potential PET-MAD-S 1.6 (with VASP's single points, to correct its pressure), 5 runs (100 atoms): 4,988 to 9,045 s each on 4 vCPUs (AMD EPYC, Intel Xeon).", "r²SCAN+rVV10 relaxation in VASP, 6 runs (100 atoms): 160 to 607 s each on 16 vCPUs (AMD EPYC, Intel Xeon).", "r²SCAN response to a field in VASP, 4 runs (100 atoms): 339 to 872 s each on 16 vCPUs (AMD EPYC, Intel Xeon).", "r²SCAN+rVV10 force constants in VASP, 4 runs (100 atoms): 361 to 646 s each on 16 vCPUs (AMD EPYC, Intel Xeon).", "r²SCAN+rVV10 elastic constants in VASP, 6 runs (100 atoms): 499 to 1,619 s each on 16 vCPUs (AMD EPYC).", "HSE06 levels in VASP, 4 runs (100 atoms): 66 to 142 s each on 16 vCPUs (AMD EPYC, Intel Xeon).", "r²SCAN optical spectrum in VASP, 4 runs (100 atoms): 233 to 579 s each on 16 vCPUs (AMD EPYC, Intel Xeon).", "melt and quench on the learned potential PET-MAD-S 1.6 (100 atoms): 7,659 s on 4 vCPUs (AMD EPYC)."]}